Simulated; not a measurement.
{"formula": "Cs2LiNp3O12", "space_group": "R-3m", "property": "refractive index and optical absorption", "method": {"name": "r²SCAN with spin–orbit coupling, by independent particles, with the shift that would give HSE06's gap without the coupling, and without excitons, local fields or phonons", "program": "dft", "known_error": "In our tests it missed 15 measured gaps of compounds of Tl, Pb or Bi by 0.4 eV on average, mostly too low, and eight refractive indices were 4% too high."}, "notes": ["Each transition is smeared by 0.1 eV, which limits how well an onset is placed.", "The remaining notes are on the crystal's structure and ground state.", "Where empty 5f levels set the gap, that in r²SCAN can be far narrower than a hybrid functional's, and we haven't tested it against measurement.", "With spin–orbit coupling a gap in r²SCAN is usually too narrow, so it needn't be nearer the real one than the gap without."], "caution": "Some of these results are doubtful; see the notes after them.", "values": {"refractive_index_at_long_wavelengths": 2.09, "electronic_permittivity": 4.37, "refractive_index_at_589_nm": 2.23, "refractive_index_at_589_nm_by_polarisation": {"across c": 2.32, "along c": 2.05}, "birefringence_at_long_wavelengths": 0.148, "birefringence_at_589_nm": 0.271, "abbe_number": null, "onset_of_direct_absorption_at_1_per_μm_eV": 2.56, "onset_above_band_gap_eV": 0.22, "onset_of_direct_absorption_at_10_per_μm_eV": 3.2, "direct_absorption_at_589_nm_per_μm": 0, "efficiency_of_an_ideal_solar_cell_0.5_μm_thick_by_direct_absorption_percent": 11.3}, "structure": {"cell": {"a": 7.902, "c": 17.429}, "sites": [["Cs", "6c", 0, 0, 0.3764], ["Li", "3a", 0, 0, 0], ["Np", "9d", 0.5, 0, 0.5], ["O", "18h", 0.1291, 0.8709, 0.1922], ["O", "18h", 0.1279, 0.8721, 0.9327]], "relaxed_in": "r²SCAN", "starting_structure": "a calculated one from the Alexandria database"}, "ground_state": {"method": "r²SCAN", "program": "dft", "energy_above_hull_meV_per_atom": 18, "magnetic_order": "none"}, "notes_on_the_results": {"notes": ["Every transition is moved up by 1.59 eV, which without the coupling would make the least direct gap 2.74 eV, as in HSE06. The coupling narrows r²SCAN's least direct gap by 0.40 eV, to 0.75 eV, which the shift makes 2.34 eV. It narrows r²SCAN's band gap by 0.40 eV, and the same change turns the 2.74 eV in HSE06 into 2.34 eV.", "Some polarisation reaches 1 per μm at 2.53 eV, and at 2.95 eV all of them do, a spread of 0.42 eV. By axis, it is first reached at 2.53 eV across c and 2.95 eV along c.", "Up to 9 eV, the mean ε₂, smoothed by 0.1 eV, has peaks of 2.9 at 3.4 eV, 3.8 at 4.5 eV, 2.9 at 5.7 eV and 3.1 at 7.1 eV.", "The mean index rises by 0.1868 from 656 to 486 nm, for an Abbe number of 6.6, which doesn't count, since the crystal absorbs at or near those wavelengths.", "Sunlight (AM1.5G) offers 8.3 mA/cm² above the band gap of 2.34 eV, of which a film 500 nm thick on a mirror, with no reflection at its front, absorbs 6.1. With only the radiative loss of a perfect absorber with that gap, a film's efficiency would be 11.3%. That is as uncertain as the absorption near the edge.", "Without the coupling, by the same functional and shift, absorption would reach 1 per μm at 3.16 eV, which is 0.42 eV above its band gap of 2.74 eV; the spread between polarisations would be 0.44 eV; the index at 589 nm would be 2.20; a film's efficiency would be 3.6%.", "With an empty 5f shell, the real absorption can begin far under HSE06's gap. UO₃'s begins about 1 eV under it (Wei et al., Chem. Sci. 16, 6744, 2025), and uranyl salts absorb from 2.5 eV (Skrodzki et al., Sci. Rep. 8, 11629, 2018), though our HSE06 gives UO₂F₂ a gap of 5.0 eV. The shift exceeds the unshifted direct gap with the coupling, so the strength of the absorption near the edge is uncertain. r²SCAN misplaces the f levels of Np, so the transitions from or to them are unreliable."]}, "run_times": {"this_property": ["HSE06 single point (18 atoms, 4×4×4 k-mesh): 46 s on 16 vCPUs (AMD EPYC).", "r²SCAN+SOC single point with band energies (18 atoms, 3×3×3 k-mesh, with a search for the band edges over many further k-points): 1.9 min on 16 vCPUs (AMD EPYC).", "r²SCAN+SOC single point with independent-particle optics (18 atoms, 98 k-points, 2,646-point k-mesh for the optics, 198 empty bands): 31 min on 32 vCPUs (Intel Xeon).", "r²SCAN single point with independent-particle optics (18 atoms, 98 k-points, 2,646-point k-mesh for the optics, 99 empty bands): 2.1 min on 16 vCPUs (AMD EPYC).", "r²SCAN single point with independent-particle optics (18 atoms, 4×4×4 k-mesh, 99 empty bands, k·p interpolation between the k-points): 5.2 min on 4 vCPUs (AMD EPYC).", "Together these used 18 vCPU-hours."]}}